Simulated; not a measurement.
{"formula": "Ba4Ge3S9Cl2", "space_group": "P6_3", "property": "effective masses", "method": {"name": "r²SCAN+rVV10 without spin–orbit coupling or phonons, as the bare bands' conductivity masses, averaged over each edge's carriers at 300 K", "program": "The DFT code and BoltzTraP2 26.3.1", "known_error": "We have no test on bands as narrow as its holes', whose masses depend strongly on the functional, and whose real carriers often hop as small polarons, while in our tests the electrons' masses of 12 semiconductors were 8% off HSE06's."}, "notes": ["A carrier's mass is the harmonic mean over directions.", "The distance to the next band is the least at one k-point, among the states within 0.1 eV of the edge.", "The remaining notes are on the crystal's structure and ground state.", "The gap in r²SCAN+rVV10 is typically 20 to 30% too narrow, by our tests."], "structure": {"cell": {"a": 9.787, "c": 12.058}, "sites": [["Ba", "2b", "1/3", "2/3", 0], ["Ba", "6c", 0.076, 0.3294, 0.6836], ["Ge", "6c", 0.1154, 0.4459, 0.3524], ["S", "6c", 0.0707, 0.7535, 0.9393], ["S", "6c", 0.0863, 0.4241, 0.1738], ["S", "6c", 0.1147, 0.6635, 0.4164], ["Cl", "2a", 0, 0, 0.2196], ["Cl", "2b", "1/3", "2/3", 0.7411]], "relaxed_in": "r²SCAN+rVV10", "starting_structure": "a measured one from the Crystallography Open Database"}, "values": {"electron_mass_mₑ": 0.9, "electron_masses_by_direction_mₑ": {"in the ab plane": 1.7, "along c": 0.46}, "electron_density_of_states_mass_mₑ": 0.83, "effective_density_of_conduction_states_at_300_K_per_cm3": 1.9e+19, "conduction_bottom_at": "Γ", "distance_to_the_next_conduction_band_eV": 0.22, "hole_mass_mₑ": 8.2, "hole_masses_by_direction_mₑ": {"in the ab plane": 10, "along c": 5.8}, "hole_density_of_states_mass_mₑ": 12, "effective_density_of_valence_states_at_300_K_per_cm3": 1.1e+21, "valence_top_at": "M", "distance_to_the_next_valence_band_eV": 0.0}, "ground_state": {"method": "r²SCAN+rVV10", "program": "dft", "energy_above_hull_meV_per_atom": 0, "magnetic_order": "none"}, "run_times": {"this_property": ["r²SCAN+rVV10 single point with band energies, 5 runs (36 atoms, 18 k-points): from 25 s (bands at 15 k-points) to 4.5 min (bands at 320 k-points) on 16 vCPUs (AMD EPYC), summing to 11 min.", "BoltzTraP2, band interpolation and Boltzmann transport (36 atoms, 18 bands, 269 irreducible k-points): 5 s on 4 vCPUs (AMD EPYC).", "Together these used 3.0 vCPU-hours."]}}